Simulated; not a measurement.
{"formula": "BaAcPuO6", "space_group": "P-31c", "property": "effective masses", "method": {"name": "r²SCAN without spin–orbit coupling or phonons, as the bare bands' conductivity masses, averaged over each edge's carriers at 300 K", "program": "The DFT code and BoltzTraP2 26.3.1", "known_error": "We have no test on magnets or on bands as narrow as its electrons', whose masses depend strongly on the functional, and whose real carriers often hop as small polarons."}, "notes": ["A carrier's mass is the harmonic mean over directions.", "The distance to the next band is the least at one k-point, among the states within 0.1 eV of the edge.", "A density-of-states mass is that of one band with both spins which would hold as many carriers.", "The moments are held in their order, which a real crystal may have lost at 300 K. Another order, even of nearly the same energy, can halve or double a heavy mass.", "In reality an actinide's 5f bands are much changed by spin–orbit coupling and by correlation, which are left out, so the figures for any edge that is made of them are only a rough guide.", "The remaining notes are on the crystal's structure and ground state.", "A partly filled 5f shell has several states in r²SCAN, and a calculation can end in one that is up to 0.1 eV per atom above the lowest, with another gap and another ranking of the magnetic orders.", "r²SCAN puts the filled 5f levels of plutonium too high and the empty ones too low, so the real gap may be much wider than r²SCAN's, as it was by 1.5 to 2 eV in our tests of three dioxides.", "With spin–orbit coupling a gap in r²SCAN is usually too narrow, so it needn't be nearer the real one than the gap without.", "r²SCAN can choose the wrong magnetic order, or give one to a crystal that really has none."], "caution": "Some of these results are doubtful; see the notes after them.", "structure": {"cell": {"a": 6.246, "c": 9.848}, "sites": [["Ba", "2b", 0, 0, 0], ["Ac", "2c", "1/3", "2/3", 0.25], ["Pu", "2d", "2/3", "1/3", 0.25], ["O", "12i", 0.058, 0.4008, 0.6407]], "relaxed_in": "r²SCAN", "starting_structure": "a calculated one from the Alexandria database"}, "values": {"electron_mass_mₑ": 13, "electron_masses_by_direction_mₑ": {"in the ab plane": 11, "along c": 17}, "electron_density_of_states_mass_mₑ": 9.0, "effective_density_of_conduction_states_at_300_K_per_cm3": 6.8e+20, "conduction_bottom_at": "M", "distance_to_the_next_conduction_band_of_its_spin_eV": 0.0, "distance_to_the_conduction_bottom_of_the_other_spin_eV": 0.15, "hole_mass_mₑ": 3.0, "hole_masses_by_direction_mₑ": {"in the ab plane": 3.8, "along c": 2.1}, "hole_density_of_states_mass_mₑ": 4.6, "effective_density_of_valence_states_at_300_K_per_cm3": 2.5e+20, "valence_top_at": "M", "distance_to_the_next_valence_band_of_its_spin_eV": 0.13, "distance_to_the_valence_top_of_the_other_spin_eV": 0.03}, "ground_state": {"method": "r²SCAN", "program": "dft", "energy_above_hull_meV_per_atom": 84, "magnetic_order": "ferromagnetic", "kind_of_order_is_decided_in_this_method": false}, "notes_on_the_results": {"notes": ["HSE06 puts a band edge in another valley, so the masses may differ from these.", "The remaining notes are on the crystal's structure and ground state.", "The ground state's moments on plutonium are the spins alone, without the orbital moments that spin–orbit coupling brings. The real moments on plutonium, and their order, may be quite different, or they may vanish.", "The magnetic order is undecided, since the lowest states are too close to rank with confidence."]}, "run_times": {"this_property": ["r²SCAN single point with band energies, 5 runs (18 atoms, 144 k-points, spin-polarised): from 34 s (bands at 32 k-points) to 2.0 min (bands at 320 k-points) on 16 vCPUs (Intel Xeon), summing to 7.2 min.", "BoltzTraP2, band interpolation and Boltzmann transport (18 atoms, 27 bands, 278 irreducible k-points): 10 s on 4 vCPUs (AMD EPYC).", "Together these used 1.9 vCPU-hours."]}}